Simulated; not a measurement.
{"formula": "Zr2CuSi2", "space_group": "C2/m", "property": "electric field gradients and quadrupole couplings", "method": {"name": "r²SCAN", "program": "dft", "known_error": "In our tests on 74 crystals, 83 quadrupole couplings of various elements lay typically 10% from the measured ones, and within 25% four times in five, though small ones can be far off."}, "notes": ["The gradients are for atoms at rest. Vzz is the tensor's principal value of largest size. A coupling is the size of eQVzz/h, for the isotope's tabulated quadrupole moment Q (Stone, IAEA, INDC(NDS)-0833, 2021). A site's number counts its element's sites in the structure's order."], "caution": "Some of these results are doubtful; see the notes after them.", "values": {"sites": {"Zr1": {"Vzz_1e21_V_per_m2": -3.92, "asymmetry": 0.17, "isotope": "91Zr", "quadrupole_coupling_size_MHz": 16.7, "highest_NQR_line_MHz": 4.97}, "Zr2": {"Vzz_1e21_V_per_m2": 2.04, "asymmetry": 0.92, "isotope": "91Zr", "quadrupole_coupling_size_MHz": 8.68, "highest_NQR_line_MHz": 2.33}, "Cu": {"Vzz_1e21_V_per_m2": -1.82, "asymmetry": 0.81, "Vzz_axis": "at 66° to its shortest bond (to Si)", "isotope": "63Cu", "quadrupole_coupling_size_MHz": 9.67, "highest_NQR_line_MHz": 5.33}, "Si1": {"Vzz_1e21_V_per_m2": 3.48, "asymmetry": 0.11}, "Si2": {"Vzz_1e21_V_per_m2": 1.81, "asymmetry": 0.6}}}, "structure": {"cell": {"a": 9.976, "b": 3.858, "c": 9.591, "beta": 117.71}, "sites": [["Zr", "4i", 0.0052, 0, 0.1756], ["Zr", "4i", 0.1928, 0, 0.6054], ["Cu", "4i", 0.2857, 0, 0.1512], ["Si", "4i", 0.3593, 0, 0.9346], ["Si", "4i", 0.477, 0, 0.6119]], "relaxed_in": "r²SCAN", "starting_structure": "a calculated one from the Alexandria database"}, "ground_state": {"method": "r²SCAN", "program": "dft", "energy_above_hull_meV_per_atom": 7, "magnetic_order": "none"}, "notes_on_the_results": {"notes": ["By Löwdin's projections, Cu's d orbitals hold 9.65 electrons, and dxy + dx²−y² − (dxz + dyz)/2 − dz² is 0.00, with z along the axis of Vzz. These counts move charge from anions to cations, so they compare only between sites with like neighbours, and to about 0.03 electron. A positive imbalance makes Vzz more positive, but uneven p orbitals, which aren't counted, often outweigh it.", "At Zr1, Zr2, Si1 and Si2, a coarser mesh of k-points may change the gradient by up to a quarter, or by 0.04 × 10²¹ V/m² where it is small.", "Where the asymmetry is near 1, Vzz's sign and axis say little."]}, "run_times": {"this_property": ["r²SCAN single point with electric field gradients, 2 runs (10 atoms): 17 s (1,200 k-points) and 36 s (2,688 k-points) on 16 vCPUs (AMD EPYC).", "r²SCAN single point (10 atoms, 540 k-points): 19 s on 16 vCPUs (Intel Xeon).", "Together these used 19 vCPU-minutes."]}}